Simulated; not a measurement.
{"material": "amorphous Ti₀.₇Sc₀.₃O₁.₅₉N₀.₁₈ on monolayer MoS₂", "family": "amorphous insulators on monolayer channels", "design": {"channel": "MoS2", "host": "Ti", "guest": "Sc", "share": 0.3, "nitrogen": 0.1}, "what": "one periodic stack of amorphous Ti₀.₇Sc₀.₃O₁.₅₉N₀.₁₈ and monolayer MoS₂, with two interfaces", "formula": "Mo12Sc13Ti30H8N9O70S24", "method": "A stack is periodic, with one perfect trigonal prismatic sheet of 12 formula units between the two faces of a film of the insulator. The film was melted and quenched alone by the learned potential PET-MAD, with every mass set to 25 u, and four hydrogens on each face, which extra anions balance (two H₂O in an oxide). Restraints kept it within 21 Å, the anions apart, and each hydrogen on an anion near its face. That potential, with D3's dispersion, laid the sheet on the film and set the stack's height. Then r²SCAN+rVV10 relaxed its atoms for up to about eight steps at Γ, and r²SCAN at one other k-point lined up the sheet and the film's middle by the potentials at their atoms. The insulator's edges are medians over 6 cells of the glass alone, which PET-MAD quenched and r²SCAN relaxed. They are from PBE0 with 1/ε∞ of exact exchange, in one snapshot of PET-MAD's zero-point and 300 K vibrations. The sheet is cut from the 2H crystal, as r²SCAN+rVV10 relaxes that. Its edges are the free sheet's in HSE06, each moved as spin–orbit coupling moves r²SCAN's. The code is our DFT code, but for the crystal, the spin–orbit shifts and the glass's ε∞, which are VASP's.", "check_against_measurements": {"summary": "This method failed its check, against 20 barriers for holes by photoemission on MoS₂ and WS₂ of one or more layers. A change of insulator was 1.31 eV off (root mean square), where 0.5 was allowed and predicting no change gives 1.28. The values were 1.0 eV off, and the worst, one each of TiO₂ and ZnO, 2.5 eV. Three changes of channel on silica were 0.95 eV off, against 0.57. Six conduction edges by internal photoemission were from 0.4 eV too low to 1.4 eV too high. These figures are from before hydrogen was tethered to the anions in the melt. The channel's gap, which the barrier for electrons subtracts, is unchecked, as are the density, the permittivity and the bonds.", "properties": {}}, "caveats": ["The barriers rest on the dipoles of the film's faces, which the potential and the assumed amount of hydrogen set, and the standard errors leave that out. The potential feels no long-range field, and nothing keeps a film unpolarised. So a stack's barriers are for the film's middle, between faces whose own can differ by 2 eV. An insulator that is grown on a sheet may meet it quite differently, and its screening of the sheet's gap isn't included.", "A stack has a gap if r²SCAN gives it over 0.3 eV at its one k-point. The others are averaged in, and the mean is unsound if they are the majority.", "By our own rule, a cell is partly crystallised if its cations' strongest Bragg peak is over half a perfect crystal's. Glassy ones have 0.15 to 0.4 of it, and some lie between.", "The hybrid's gaps of these glasses can miss those of real films by about 2 eV either way. Silica's is 9.9 eV against a measured 8.9 (Afanas'ev and Stesmans, 2000).", "The quick quench leaves defects in some films, such as molecules of water, or silicon with under four anions."], "against_photoemission": "This very pair wasn't compared. In the check's TiO₂ on monolayer MoS₂, the barrier for holes is within 0.1 eV of one group's measured value. In the check's TiO₂ on multilayer MoS₂, the barrier for holes is 2.49 eV above one group's measured value. Those two groups' measurements conflict by about 2.5 eV, once the calculated change with thickness is allowed for. Nitrogen moves the valence edge, and this design may miss by another amount.", "this_stack": {"electron_barrier_ev": 0.665, "hole_barrier_ev": 1.35, "r2scan_gap_at_one_k_point_ev": 2.071}, "mean_of_all_stacks": {"electron_barrier_ev": 0.881, "hole_barrier_ev": 1.134, "percent_with_a_gap": 100.0}, "partly_crystallised": false, "strongest_bragg_peak_of_the_cations": 0.338, "closest_pair_across_without_hydrogen": {"atoms": "S–O", "angstrom": 2.92}, "hydrogens_on_no_anion": 0, "oxygens_with_two_or_more_hydrogens": 1, "quench_ps": 15.0, "structure_from_learned_potential": {"lattice_angstrom": [[11.0, 0.0, 0.0], [-5.5, 9.526, 0.0], [0.0, 0.0, 23.541]], "sites_fractional": [["Mo", 0.1594, 0.6815, 0.0545], ["S", 0.8256, 0.3477, 0.9881], ["S", 0.8245, 0.3488, 0.1202], ["Mo", 0.3244, 0.0145, 0.054], ["S", 0.9936, 0.6824, 0.9888], ["S", 0.9913, 0.6818, 0.1198], ["Mo", 0.1582, 0.1817, 0.0543], ["S", 0.8253, 0.852, 0.9893], ["S", 0.8235, 0.8488, 0.1192], ["Mo", 0.3246, 0.515, 0.0541], ["S", 0.9917, 0.1822, 0.9885], ["S", 0.9927, 0.1834, 0.1207], ["Mo", 0.4912, 0.8479, 0.0543], ["S", 0.1582, 0.5147, 0.9885], ["S", 0.1586, 0.5152, 0.1207], ["Mo", 0.491, 0.3477, 0.0532], ["S", 0.1582, 0.0154, 0.9881], ["S", 0.1591, 0.016, 0.1207], ["Mo", 0.657, 0.681, 0.0534], ["S", 0.3241, 0.3484, 0.9878], ["S", 0.326, 0.3493, 0.1194], ["Mo", 0.825, 0.0176, 0.0549], ["S", 0.4906, 0.6815, 0.9878], ["S", 0.4915, 0.6816, 0.1202], ["Mo", 0.6575, 0.1809, 0.0541], ["S", 0.3251, 0.8478, 0.9883], ["S", 0.3253, 0.8488, 0.1204], ["Mo", 0.8248, 0.5146, 0.0535], ["S", 0.491, 0.1806, 0.9876], ["S", 0.4904, 0.1816, 0.1194], ["Mo", 0.9927, 0.8498, 0.0544], ["S", 0.6581, 0.5149, 0.9871], ["S", 0.6582, 0.5144, 0.1186], ["Mo", 0.9923, 0.3485, 0.0546], ["S", 0.6583, 0.0146, 0.9883], ["S", 0.6567, 0.0149, 0.1206], ["O", 0.2111, 0.9196, 0.2678], ["Ti", 0.3359, 0.2568, 0.4087], ["O", 0.0026, 0.2607, 0.6927], ["O", 0.6734, 0.8698, 0.297], ["Ti", 0.6594, 0.2266, 0.2924], ["Sc", 0.3155, 0.6923, 0.7733], ["Sc", 0.8912, 0.3714, 0.5584], ["Ti", 0.8018, 0.6229, 0.6347], ["O", 0.765, 0.6843, 0.5559], ["Sc", 0.6073, 0.2927, 0.6187], ["O", 0.8376, 0.0326, 0.6212], ["O", 0.225, 0.8123, 0.3842], ["Ti", 0.3816, 0.9073, 0.5577], ["O", 0.1849, 0.5492, 0.3928], ["N", 0.744, 0.825, 0.4098], ["O", 0.609, 0.3292, 0.4816], ["Ti", 0.8037, 0.5965, 0.2871], ["O", 0.2289, 0.275, 0.6027], ["O", 0.7875, 0.4677, 0.5876], ["N", 0.8618, 0.5688, 0.7884], ["O", 0.8717, 0.784, 0.2413], ["O", 0.5354, 0.6506, 0.4944], ["Ti", 0.1112, 0.2038, 0.5092], ["O", 0.397, 0.5708, 0.6135], ["O", 0.751, 0.9177, 0.5283], ["Ti", 0.1351, 0.7629, 0.3047], ["N", 0.5346, 0.909, 0.6127], ["O", 0.4778, 0.4344, 0.4395], ["Ti", 0.1671, 0.6644, 0.4504], ["O", 0.5431, 0.2386, 0.2464], ["N", 0.3301, 0.4035, 0.7071], ["Ti", 0.8638, 0.887, 0.5818], ["O", 0.4339, 0.5638, 0.3141], ["Ti", 0.4052, 0.3994, 0.6372], ["O", 0.4976, 0.7242, 0.7182], ["Ti", 0.843, 0.7276, 0.809], ["O", 0.235, 0.1464, 0.473], ["O", 0.535, 0.9379, 0.5046], ["O", 0.2773, 0.6252, 0.4912], ["O", 0.506, 0.0568, 0.3211], ["O", 0.7659, 0.193, 0.5038], ["O", 0.485, 0.3022, 0.3501], ["Sc", 0.3568, 0.1142, 0.2916], ["O", 0.7488, 0.2071, 0.614], ["O", 0.6592, 0.0078, 0.415], ["O", 0.4987, 0.1182, 0.5562], ["Ti", 0.85, 0.7354, 0.4039], ["N", 0.3158, 0.281, 0.2643], ["Ti", 0.1227, 0.7037, 0.6255], ["Ti", 0.6863, 0.0324, 0.5707], ["O", 0.1219, 0.3835, 0.2854], ["O", 0.0892, 0.0713, 0.6796], ["O", 0.523, 0.4147, 0.5685], ["Ti", 0.6366, 0.8842, 0.7583], ["N", 0.5555, 0.3941, 0.7947], ["Sc", 0.2221, 0.5025, 0.5641], ["O", 0.9886, 0.6166, 0.2548], ["O", 0.9736, 0.0583, 0.2614], ["O", 0.5038, 0.8471, 0.8189], ["O", 0.1754, 0.7516, 0.7935], ["O", 0.9756, 0.6502, 0.6817], ["O", 0.4752, 0.7441, 0.3994], ["O", 0.2594, 0.92, 0.6121], ["O", 0.0, 0.5508, 0.4901], ["Ti", 0.7109, 0.3855, 0.7724], ["Ti", 0.0276, 0.1822, 0.6309], ["Ti", 0.2448, 0.5354, 0.3194], ["N", 0.9986, 0.8154, 0.4606], ["N", 0.6846, 0.6008, 0.3467], ["O", 0.8406, 0.8044, 0.6506], ["O", 0.0244, 0.2849, 0.5659], ["Sc", 0.6703, 0.415, 0.3978], ["Ti", 0.9192, 0.6679, 0.5094], ["O", 0.3404, 0.5266, 0.8004], ["Sc", 0.2022, 0.958, 0.4377], ["O", 0.0457, 0.0364, 0.5665], ["O", 0.2437, 0.3869, 0.5], ["O", 0.6882, 0.7302, 0.7835], ["Ti", 0.4164, 0.7371, 0.6464], ["O", 0.8295, 0.0229, 0.755], ["O", 0.2221, 0.094, 0.3616], ["Ti", 0.1957, 0.3843, 0.7578], ["O", 0.7042, 0.3203, 0.6999], ["Sc", 0.5145, 0.5404, 0.7526], ["O", 0.2885, 0.7179, 0.5849], ["Sc", 0.1225, 0.2099, 0.3142], ["O", 0.7426, 0.2699, 0.3986], ["Sc", 0.4539, 0.929, 0.3849], ["Sc", 0.7795, 0.1802, 0.7047], ["O", 0.2484, 0.3446, 0.3818], ["Ti", 0.0091, 0.0516, 0.7516], ["Ti", 0.8199, 0.0524, 0.2879], ["Sc", 0.3507, 0.5303, 0.4388], ["O", 0.0603, 0.5189, 0.6033], ["O", 0.6386, 0.5255, 0.242], ["O", 0.9611, 0.7364, 0.3403], ["Ti", 0.0367, 0.6199, 0.7537], ["O", 0.4159, 0.2301, 0.6515], ["O", 0.7701, 0.2519, 0.7934], ["O", 0.0049, 0.7408, 0.5826], ["O", 0.119, 0.2087, 0.7919], ["O", 0.9817, 0.1726, 0.4597], ["O", 0.4292, 0.0721, 0.4309], ["O", 0.9902, 0.8947, 0.7835], ["O", 0.91, 0.1519, 0.3521], ["O", 0.7666, 0.4222, 0.3139], ["O", 0.1076, 0.4985, 0.7585], ["O", 0.2534, 0.844, 0.4943], ["O", 0.2482, 0.6854, 0.2882], ["O", 0.603, 0.0037, 0.7225], ["Sc", 0.2321, 0.0834, 0.6223], ["Ti", 0.8231, 0.1678, 0.4202], ["Ti", 0.5989, 0.5191, 0.5059], ["O", 0.8415, 0.7314, 0.885], ["O", 0.7636, 0.166, 0.2548], ["Ti", 0.4963, 0.4355, 0.2912], ["Ti", 0.6246, 0.8334, 0.465], ["O", 0.6289, 0.5265, 0.6703], ["N", 0.7666, 0.5806, 0.4556], ["O", 0.2614, 0.7188, 0.69], ["Ti", 0.6106, 0.7311, 0.3485], ["Ti", 0.5789, 0.1577, 0.4823], ["H", 0.9975, 0.535, 0.2481], ["H", 0.8239, 0.7832, 0.2066], ["H", 0.3004, 0.2886, 0.2219], ["H", 0.9284, 0.8842, 0.2522], ["H", 0.9033, 0.7112, 0.9072], ["H", 0.8311, 0.2614, 0.8246], ["H", 0.5003, 0.9264, 0.8342], ["H", 0.4687, 0.3201, 0.8155]]}, "structure_after_r2scan": {"lattice_angstrom": [[11.0, 0.0, 0.0], [-5.5, 9.526, 0.0], [0.0, 0.0, 23.541]], "sites_fractional": [["Mo", 0.1455, 0.7242, 0.0564], ["S", 0.8107, 0.3906, 0.9897], ["S", 0.8093, 0.3907, 0.1227], ["Mo", 0.31, 0.0572, 0.0556], ["S", 0.9795, 0.7245, 0.9911], ["S", 0.9779, 0.724, 0.122], ["Mo", 0.1434, 0.2238, 0.0561], ["S", 0.8112, 0.8931, 0.9896], ["S", 0.8092, 0.8906, 0.1221], ["Mo", 0.3104, 0.5574, 0.0557], ["S", 0.9769, 0.2246, 0.99], ["S", 0.9773, 0.2244, 0.123], ["Mo", 0.4773, 0.891, 0.0556], ["S", 0.1435, 0.557, 0.9898], ["S", 0.1448, 0.5576, 0.1228], ["Mo", 0.4768, 0.3908, 0.0549], ["S", 0.143, 0.0573, 0.9896], ["S", 0.1439, 0.0573, 0.1226], ["Mo", 0.6436, 0.7244, 0.0548], ["S", 0.3092, 0.3903, 0.9892], ["S", 0.3112, 0.3912, 0.1219], ["Mo", 0.8103, 0.0585, 0.0564], ["S", 0.4764, 0.724, 0.9889], ["S", 0.4776, 0.7242, 0.1218], ["Mo", 0.6432, 0.2242, 0.0559], ["S", 0.3106, 0.8905, 0.9894], ["S", 0.3118, 0.8917, 0.1224], ["Mo", 0.8101, 0.5571, 0.0558], ["S", 0.4767, 0.2235, 0.9889], ["S", 0.476, 0.225, 0.1213], ["Mo", 0.9771, 0.8913, 0.0562], ["S", 0.6437, 0.557, 0.9887], ["S", 0.643, 0.5581, 0.1206], ["Mo", 0.9771, 0.391, 0.0565], ["S", 0.6443, 0.0581, 0.9895], ["S", 0.6425, 0.0575, 0.1223], ["O", 0.2155, 0.9092, 0.2676], ["Ti", 0.3429, 0.2458, 0.4075], ["O", 0.0056, 0.2491, 0.6931], ["O", 0.6799, 0.8538, 0.2947], ["Ti", 0.6664, 0.2097, 0.2875], ["Sc", 0.3138, 0.6799, 0.7716], ["Sc", 0.8944, 0.3572, 0.5614], ["Ti", 0.802, 0.6082, 0.6355], ["O", 0.7687, 0.6689, 0.5552], ["Sc", 0.6094, 0.2769, 0.6194], ["O", 0.8451, 0.0212, 0.6195], ["O", 0.2346, 0.8041, 0.382], ["Ti", 0.3896, 0.8951, 0.5561], ["O", 0.194, 0.5396, 0.3911], ["N", 0.7521, 0.815, 0.4085], ["O", 0.6179, 0.3184, 0.4824], ["Ti", 0.809, 0.5786, 0.286], ["O", 0.2327, 0.2552, 0.6005], ["O", 0.7893, 0.4531, 0.5898], ["N", 0.8603, 0.5596, 0.789], ["O", 0.8625, 0.7648, 0.2382], ["O", 0.5423, 0.6368, 0.493], ["Ti", 0.1231, 0.193, 0.5109], ["O", 0.3968, 0.5563, 0.6107], ["O", 0.7556, 0.9027, 0.5281], ["Ti", 0.1411, 0.7513, 0.3035], ["N", 0.5378, 0.8939, 0.6106], ["O", 0.4859, 0.4209, 0.4383], ["Ti", 0.1748, 0.655, 0.4489], ["O", 0.5479, 0.2117, 0.2407], ["N", 0.3258, 0.391, 0.7039], ["Ti", 0.8704, 0.8706, 0.5804], ["O", 0.4408, 0.5561, 0.3124], ["Ti", 0.408, 0.3856, 0.6357], ["O", 0.497, 0.7138, 0.7168], ["Ti", 0.8362, 0.7161, 0.8095], ["O", 0.243, 0.1359, 0.4718], ["O", 0.5399, 0.9243, 0.5027], ["O", 0.2879, 0.6175, 0.4888], ["O", 0.5175, 0.0493, 0.3221], ["O", 0.7726, 0.1771, 0.5068], ["O", 0.4925, 0.2898, 0.3482], ["Sc", 0.3663, 0.102, 0.2901], ["O", 0.7546, 0.1946, 0.6166], ["O", 0.669, 0.9996, 0.4149], ["O", 0.5097, 0.1065, 0.5561], ["Ti", 0.8539, 0.7206, 0.4026], ["N", 0.3245, 0.2681, 0.2639], ["Ti", 0.1274, 0.6954, 0.6251], ["Ti", 0.6948, 0.0207, 0.5708], ["O", 0.1268, 0.3699, 0.2847], ["O", 0.0891, 0.0571, 0.6804], ["O", 0.5268, 0.4006, 0.5683], ["Ti", 0.6362, 0.8746, 0.7567], ["N", 0.5534, 0.3845, 0.7953], ["Sc", 0.2242, 0.4946, 0.5614], ["O", 0.9925, 0.607, 0.2516], ["O", 0.9815, 0.0441, 0.2618], ["O", 0.5017, 0.8355, 0.8169], ["O", 0.1758, 0.7414, 0.7917], ["O", 0.9773, 0.641, 0.681], ["O", 0.4846, 0.734, 0.3988], ["O", 0.2643, 0.9083, 0.61], ["O", 0.0109, 0.5425, 0.4901], ["Ti", 0.7086, 0.3757, 0.7736], ["Ti", 0.0318, 0.1705, 0.6311], ["Ti", 0.2501, 0.5239, 0.3175], ["N", 0.0057, 0.8033, 0.4581], ["N", 0.6899, 0.5866, 0.3461], ["O", 0.8397, 0.7905, 0.6497], ["O", 0.0336, 0.2773, 0.567], ["Sc", 0.6775, 0.3996, 0.3974], ["Ti", 0.9282, 0.6582, 0.5081], ["O", 0.3386, 0.5131, 0.7973], ["Sc", 0.2107, 0.9486, 0.4361], ["O", 0.0519, 0.0222, 0.5659], ["O", 0.2526, 0.3774, 0.4999], ["O", 0.6849, 0.7184, 0.7803], ["Ti", 0.4179, 0.7219, 0.6444], ["O", 0.8294, 0.0133, 0.7545], ["O", 0.2311, 0.0837, 0.3608], ["Ti", 0.1914, 0.3697, 0.7551], ["O", 0.7062, 0.3119, 0.7012], ["Sc", 0.5109, 0.529, 0.7517], ["O", 0.2904, 0.7064, 0.5833], ["Sc", 0.1309, 0.1979, 0.313], ["O", 0.761, 0.2663, 0.4034], ["Sc", 0.4636, 0.9187, 0.3855], ["Sc", 0.7843, 0.1732, 0.7073], ["O", 0.2575, 0.3353, 0.3801], ["Ti", 0.0087, 0.0383, 0.7522], ["Ti", 0.8285, 0.0375, 0.2892], ["Sc", 0.3584, 0.5184, 0.4376], ["O", 0.0634, 0.5092, 0.604], ["O", 0.6415, 0.5044, 0.2421], ["O", 0.9651, 0.7183, 0.3389], ["Ti", 0.0344, 0.609, 0.7536], ["O", 0.4191, 0.2176, 0.652], ["O", 0.772, 0.246, 0.795], ["O", 0.0069, 0.7315, 0.5822], ["O", 0.1194, 0.1964, 0.7911], ["O", 0.9907, 0.1608, 0.462], ["O", 0.4395, 0.0635, 0.4303], ["O", 0.9875, 0.8809, 0.7849], ["O", 0.919, 0.139, 0.3529], ["O", 0.7696, 0.4038, 0.3124], ["O", 0.1061, 0.4883, 0.7568], ["O", 0.261, 0.8336, 0.4919], ["O", 0.2511, 0.6722, 0.2857], ["O", 0.6052, 0.9962, 0.721], ["Sc", 0.2341, 0.0687, 0.624], ["Ti", 0.8353, 0.1579, 0.4216], ["Ti", 0.6062, 0.5049, 0.5055], ["O", 0.8242, 0.726, 0.8853], ["O", 0.7738, 0.1481, 0.2531], ["Ti", 0.5008, 0.4254, 0.292], ["Ti", 0.6314, 0.8199, 0.4648], ["O", 0.6269, 0.514, 0.6708], ["N", 0.7744, 0.5677, 0.4554], ["O", 0.2645, 0.7093, 0.6883], ["Ti", 0.6176, 0.7194, 0.3477], ["Ti", 0.5892, 0.1468, 0.4821], ["H", 0.0053, 0.5279, 0.2439], ["H", 0.7856, 0.764, 0.2182], ["H", 0.3104, 0.2791, 0.2216], ["H", 0.9292, 0.8644, 0.2471], ["H", 0.8943, 0.7247, 0.91], ["H", 0.8283, 0.2513, 0.8272], ["H", 0.4965, 0.9126, 0.8339], ["H", 0.4817, 0.3351, 0.8268]]}, "definitions": "The barrier for holes is the channel's valence edge less the insulator's, and that for electrons is the insulator's conduction edge less the channel's. By our own rule, the glass's valence edge passes over one filled level for every 20 anions, which in oxides usually puts it 0.2 to 0.7 eV under the highest, and with nitrogen can put it further. Its conduction edge passes over up to as many empty levels that are spread over fewer than ten atoms.", "run_times": ["r²SCAN and HSE06 on the channel in our DFT code, 2 runs (3 to 12 atoms): 8 to 30 s each on 16 vCPUs (AMD EPYC, Intel Xeon).", "melt, quench and vibrations of the glass with PET-MAD, 6 runs (102 atoms): 2,116 to 2,300 s each on 4 vCPUs (AMD EPYC).", "r²SCAN relaxation of the glass in our DFT code, 6 runs (102 atoms): 143 to 603 s each on 16 vCPUs (AMD EPYC, Intel Xeon).", "levels of the glass in our DFT code, once with HSE06 and twice with dielectric-dependent PBE0, 6 runs (102 atoms): 251 to 407 s each on 16 vCPUs (AMD EPYC, Intel Xeon).", "melt and quench of the film with PET-MAD, 16 runs (130 atoms): 1,699 to 2,487 s each on 4 vCPUs (AMD EPYC).", "relaxation of the sheet on the film with PET-MAD and D3, 16 runs (166 atoms): 475 to 849 s each on 4 vCPUs (AMD EPYC).", "r²SCAN+rVV10 relaxation of the stack in our DFT code, 16 runs (166 atoms): 68 to 219 s each on 16 vCPUs (AMD EPYC, Intel Xeon)."]}